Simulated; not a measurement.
{"formula": "MgCoRhGa", "space_group": "F-43m", "property": "orbital make-up of the electronic states", "method": {"name": "r²SCAN, with Löwdin's projections of the states", "program": "our DFT code", "known_error": "In our tests on 61 crystals, our DFT code and VASP agreed within 0.05 eV on a centre and 1 point on a share nine times in ten, but another choice of orbitals often changes a share by 10 to 60% of itself, and typically moves a centre by 0.1 eV, or by 0.3 for an early metal's d and 0.7 for a metal's p."}, "notes": ["Our DFT code projects the states on free atoms' orbitals, made orthogonal by Löwdin's method, and our own script averages over energy, so counts and shares are approximate.", "A shell's centre is the mean energy of the middle 80% of its filled states, over all its element's atoms, and its marks are the means around their 10% and 90% points. Its count includes its share of the bonds, so a formally empty shell has one too.", "Energies are from the Fermi level, and states are counted down to −12 eV, or −17 for Ga 4s and Ga 4p. A shell may have gaps between its marks, so its centre is a mean and needn't be a level. Weight in a distant band can pull a mark far out, and the centre too.", "Densities of states are of both spins, and are converged to about 5%, except beside narrow peaks and in dips. Those at the Fermi level are averaged over about 0.1 eV, so beside a steep edge they take in its tail.", "The rest of the states lies in shells that aren't named, such as most elements' outer s, or in no orbital, as between the atoms. Most metals' empty p shells aren't projected on, so their neighbours' counts and shares take in part of that weight.", "The remaining notes are on the crystal's structure and ground state.", "r²SCAN puts the magnetic metals Cr, Fe and Co too low in energy beside many of their compounds, so one that has been made can seem unstable, most of all where that element is among its competing phases.", "r²SCAN can give a metal moments that are too large, or that the real one lacks, and can choose the wrong order."], "values": {"filled_shells": {"Co 3d": {"electrons_per_atom": 7.9, "centre_eV": -1.77, "lower_mark_eV": -3.5, "upper_mark_eV": -0.7}, "Rh 4d": {"electrons_per_atom": 8.6, "centre_eV": -2.55, "lower_mark_eV": -4.4, "upper_mark_eV": -1.1}, "Ga 4s": {"electrons_per_atom": 1.3, "centre_eV": -7.3, "lower_mark_eV": -8.9, "upper_mark_eV": -3.2}, "Ga 4p": {"electrons_per_atom": 2.7, "centre_eV": -3.53, "lower_mark_eV": -5.8, "upper_mark_eV": -0.8}}, "states_at_the_fermi_level_per_eV_per_atom": 0.26, "mean_states_per_eV_per_atom_in_ranges_from_the_fermi_level": {"−1.5 to 0 eV": 0.97, "−0.3 to 0 eV": 0.31, "0 to 0.3 eV": 0.24, "0 to 1.5 eV": 0.4}, "shares_at_the_fermi_level_percent": {"Co 3d": 37, "Ga 4p": 24, "Rh 4d": 21, "Ga 4s": 3, "the rest": 15}, "states_at_the_fermi_level_per_eV_per_atom_of_its_element": {"Co 3d": 0.39, "Rh 4d": 0.22, "Ga 4s": 0.035, "Ga 4p": 0.24}}, "structure": {"cell": {"a": 5.993}, "sites": [["Mg", "4a", 0, 0, 0], ["Co", "4c", 0.25, 0.25, 0.25], ["Rh", "4d", 0.75, 0.75, 0.75], ["Ga", "4b", 0.5, 0.5, 0.5]], "relaxed_in": "r²SCAN", "starting_structure": "a calculated one from the Open Quantum Materials Database"}, "ground_state": {"method": "r²SCAN", "program": "our DFT code", "energy_above_hull_meV_per_atom": 82, "magnetic_order": "antiferromagnetic"}, "notes_on_the_results": {"notes": ["Within 1.5 eV of the Fermi level the density of states, per eV and atom and averaged over about 0.1 eV, is highest (1.91) at the lower end of that range. Within 1.5 eV of the Fermi level it is lowest (0.23) at the upper end of that range."]}, "run_times": {"this_property": ["Our DFT code, r²SCAN single point with density of states (8 atoms, 10×10×10 k-mesh, 18×18×18 k-mesh for the density of states, spin-polarised): 1.9 min on 16 vCPUs (AMD EPYC)."]}}